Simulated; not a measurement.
{"formula": "V5Ru4Rh", "space_group": "P4/mmm", "property": "optical response and colour of a metal", "method": {"name": "r²SCAN", "program": "dft", "known_error": "In our tests on 21 metals, its reflectance near 633 nm missed the measured one by 4 percentage points in the median, but by 19 to 28 in copper, TiN and AuAl₂, and in an earlier test by 38 in VN."}, "notes": ["The spectrum is that of independent particles, without local fields or spin–orbit coupling. The free electrons' damping isn't calculated, but taken as 0.1 eV. The transitions between bands are smeared by 0.1 eV, and their lifetimes, which would smooth peaks and dips, are left out.", "A reflectance is a flat surface's at normal incidence, and the colour is that of its mirror reflection in daylight. They and ε are means over polarisations. The film is free-standing and has that mean ε, and the sunlight is AM1.5G. The sphere is far smaller than the wavelength, and a value for a range is a mean over photon energy. The dip is the lowest clear local minimum from 390 to 750 nm, and its place is only rough.", "These are the figures of the magnetic order that is given, and can change much with that order. The plasma energy and colour can be far off if the moments are false.", "The lowest plasmon is taken as the first energy at which ε₁ rises through zero with an ε₂ under 2, or under 5 if that zero is sharp. The strongest peak of energy loss can lie far higher. Over 8 eV ε₁ often grazes zero, so the plasmon can be many eV wide, and another zero could have counted. Its energy hasn't been tested against measurement.", "The remaining notes are on the crystal's structure and ground state.", "r²SCAN can give a metal moments that are too large, or that the real one lacks, and can choose the wrong order."], "structure": {"cell": {"a": 3.006, "c": 14.991}, "sites": [["V", "1a", 0, 0, 0], ["V", "2g", 0, 0, 0.1986], ["V", "2g", 0, 0, 0.3971], ["Ru", "2h", 0.5, 0.5, 0.1001], ["Ru", "2h", 0.5, 0.5, 0.2987], ["Rh", "1d", 0.5, 0.5, 0.5]], "relaxed_in": "r²SCAN", "starting_structure": "a calculated one from the Alexandria database"}, "values": {"unscreened_plasma_energy_of_free_electrons_eV": 4.9, "least_unscreened_plasma_energy_over_polarisations_eV": 4.27, "polarisation_of_plasmon_and_onset": "across c", "lowest_plasmon_eV": 10.8, "interband_onset_eV": null, "reflectance_percent": {"450 nm": 60, "550 nm": 56, "633 nm": 60, "650 nm": 60}, "permittivity_at_633_nm": {"ε1": 2.5, "ε2": 31}, "dip_in_reflectance": {"wavelength_nm": 510, "reflectance_percent": 55}, "interband_ε2": {"0.5 eV": 70, "0.75 eV": 43, "1 eV": 33, "1.25 eV": 31, "1.5 eV": 29, "2 eV": 30, "3 eV": 33, "5 eV": 12}, "colour_CIELAB": {"L*": 80, "a*": 4, "b*": -3, "C*": 5}, "sunlight_absorbed_by_an_opaque_piece_percent": 36, "daylight_through_a_10_nm_film_percent": 15, "width_of_hyperbolic_range_eV": 0.0, "absorption_of_a_small_sphere_in_water_um2_per_um3": {"400 to 700 nm": 8.0, "700 to 1350 nm": 4.3}, "mean_interband_ε2_from_800_to_2500_nm": 38}, "ground_state": {"method": "r²SCAN", "program": "dft", "energy_above_hull_meV_per_atom": 45, "magnetic_order": "ferromagnetic"}, "notes_on_the_results": {"notes": ["The free electrons' plasma energy is 4.90 eV (5.2 across c and 4.3 along c). The plasmon is given for light polarised across c, where the crystal conducts best. That polarisation's ε₁ first rises through zero at 1.41 eV, but with an ε₂ of 30 that is too damped to count as a plasmon. The lowest zero that is sharp, or has little loss, is the plasmon at 10.80 eV.", "Up to 8 eV, the mean ε₂ of the transitions between bands has a local peak of 37 at 2.8 eV. For light polarised across c, the ε₂ of the transitions between bands is already over 1 at 0.3 eV, the lowest energy that is looked at, so no onset is given. A clear window, in which it stays under 1 just above the plasmon, is looked for only where the plasmon lies under 5 eV.", "The absorption of a small sphere of it in water has no strong, clear peak between 0.5 and 5 eV, but rises to 37 μm² per μm³ by 5 eV. The sphere's plasmon needs ε₁ near −3.5 and a small ε₂."]}, "run_times": {"this_property": ["r²SCAN single point with independent-particle optics (10 atoms, 676 k-points, 338-point k-mesh for the optics, 173 bands, k·p interpolation between the k-points, spin-polarised): 71 s on 16 vCPUs (AMD EPYC)."]}}